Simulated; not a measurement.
{"formula": "K3Sc3NpS8", "space_group": "R-3m", "property": "effective masses", "method": {"name": "r²SCAN+rVV10 without spin–orbit coupling or phonons, as the bare bands' conductivity masses, averaged over each edge's carriers at 300 K", "program": "The DFT code and BoltzTraP2 26.3.1"}, "notes": ["A carrier's mass is the harmonic mean over directions.", "The distance to the next band is the least at one k-point, among the states within 0.1 eV of the edge.", "The masses are averaged over magnetic domains.", "The moments are held in their order, which a real crystal may have lost at 300 K. Another order, even of nearly the same energy, can halve or double a heavy mass.", "Values are capped at 50 mₑ. A heavier mass is only rough, and the interpolation's noise can make it far too light.", "In reality an actinide's 5f bands are much changed by spin–orbit coupling and by correlation, which are left out, so the figures for any edge that is made of them are only a rough guide.", "The remaining notes are on the crystal's structure and ground state.", "A partly filled 5f shell has several states in r²SCAN, and a calculation can end in one that is up to 0.1 eV per atom above the lowest, with another gap and another ranking of the magnetic orders.", "The ground state's moments on neptunium are the spins alone, without the orbital moments that spin–orbit coupling brings. The real moments on neptunium, and their order, may be quite different, or they may vanish.", "r²SCAN puts the filled 5f levels of neptunium too high and the empty ones too low, so the real gap may be much wider than r²SCAN's.", "r²SCAN+rVV10 can choose the wrong magnetic order, or give one to a crystal that really has none."], "caution": "Some of these results are doubtful; see the notes after them.", "structure": {"cell": {"a": 7.63, "c": 22.021}, "sites": [["K", "9d", 0.5, 0, 0.5], ["Sc", "9e", 0.5, 0, 0], ["Np", "3a", 0, 0, 0], ["S", "6c", 0, 0, 0.2694], ["S", "18h", 0.1617, 0.8383, 0.6011]], "relaxed_in": "r²SCAN+rVV10", "starting_structure": "a calculated one from the Alexandria database"}, "values": {"electron_mass_mₑ": 3.6, "electron_masses_by_direction_mₑ": {"in the ab plane": 2.4, "along c": "over 50"}, "electron_density_of_states_mass_mₑ": 7.4, "effective_density_of_conduction_states_at_300_K_per_cm3": 5.1e+20, "distance_to_the_next_conduction_band_of_its_spin_eV": 0.05, "hole_mass_mₑ": 8.3, "hole_masses_by_direction_mₑ": {"in the ab plane": 8.4, "along c": 8.1}, "hole_density_of_states_mass_mₑ": 7.9, "effective_density_of_valence_states_at_300_K_per_cm3": 5.6e+20, "distance_to_the_next_valence_band_of_its_spin_eV": 0.21}, "ground_state": {"method": "r²SCAN+rVV10", "program": "dft", "energy_above_hull_meV_per_atom": 23, "magnetic_order": "antiferromagnetic"}, "notes_on_the_results": {"notes": ["Electrons: 2.41 mₑ in the ab plane and over 2300 along c, with a harmonic mean of 3.62. Their density-of-states mass, with all bands and valleys, is 7.40 mₑ. At the edge's own wavevector, the next band of its spin lies 0.12 eV higher. Among the states within 0.1 eV of the edge, that vertical distance falls to about 0.05 eV.", "The gap of these bands, 1.02 eV, is well under HSE06's, 2.84, so their edges may be other states than the real ones, or have other shapes.", "The magnetic cell is twice as large as the crystal's primitive cell. That folds the bands, so the next band can be the same one, brought from another wavevector."], "on_the_method": {"known_error": "We have no test on magnets or on bands as narrow as its electrons' and holes', whose masses depend strongly on the functional, and whose real carriers often hop as small polarons."}}, "run_times": {"this_property": ["r²SCAN+rVV10 single point with band energies, 5 runs (30 atoms, 64 k-points, spin-polarised): from 64 s (bands at 2 k-points) to 4.7 min (bands at 167 k-points) on 16 vCPUs, summing to 15 min.", "BoltzTraP2, band interpolation and Boltzmann transport (30 atoms, 12 bands, 160 irreducible k-points): 3 s on 4 vCPUs (Intel Xeon).", "Together these used 3.9 vCPU-hours."]}}